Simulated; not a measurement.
{"formula": "SrNiTeO6", "space_group": "P312", "property": "piezoelectric response", "method": {"name": "r²SCAN+U (U = 2.4 eV on Ni), from the Berry phases and stresses of strained cells, the Born charges and the vibrations at Γ, at 0 K", "program": "dft", "known_error": "In our tests of r²SCAN on three crystals like wurtzite, d₃₃ was 2 to 20% from the measured one, and a soft crystal's coefficients, or those whose electrons' and atoms' parts largely cancel, can be much further off."}, "notes": ["The coefficients are the independent ones of one domain, in Voigt's notation, with x along a and y in the plane of a and b. e is for a held strain, and d for a free crystal. Both change sign in the inverted crystal.", "The values leave out spin–orbit coupling.", "The remaining notes are on the crystal's structure and ground state.", "In a compound of low-spin Fe, Co or Ni without moments, the gap in r²SCAN+U can be too wide as well as too narrow."], "structure": {"cell": {"a": 5.012, "c": 5.459}, "sites": [["Sr", "1a", 0, 0, 0], ["Ni", "1d", "1/3", "2/3", 0.5], ["Te", "1f", "2/3", "1/3", 0.5], ["O", "6l", 0.0079, 0.3811, 0.6956]], "relaxed_in": "r²SCAN+U (U = 2.4 eV on Ni)", "starting_structure": "a calculated one from the Alexandria database"}, "values": {"largest_longitudinal_e_C_per_m2": 0.36, "largest_longitudinal_d_pC_per_N": 3.1, "largest_shear_d_pC_per_N": 7.0, "size_of_hydrostatic_d_pC_per_N": 0.0, "largest_longitudinal_g_mV_m_per_N": 30.5, "largest_thickness_coupling_k2_percent": 0.5, "largest_shear_thickness_coupling_k2_percent": 2.2, "largest_clamped_film_e31f_C_per_m2": 0.54, "largest_harvesting_figure_GPa": 2.9, "e_C_per_m2": {"e14": -0.09, "e22": -0.36}, "d_pC_per_N": {"d14": -4.4, "d22": -3.1}, "elastic_constants_GPa": {"C11": 241, "C12": 98.8, "C13": 62.1, "C33": 135, "C44": 45.7, "C15": -18.3}}, "ground_state": {"method": "r²SCAN+U", "program": "dft", "energy_above_hull_meV_per_atom": 5, "magnetic_order": "none"}, "notes_on_the_results": {"notes": ["The longitudinal e is largest in size along the lattice's [1 −1 0], at −0.36 C/m². Of that, +0.17 comes from the electrons with the atoms held, and −0.53 from the atoms' shifts.", "A plate's most nearly longitudinal thickness vibration has a coupling k² of up to 0.5%, with the plate's normal along the lattice's [1 −1 0]. Along it, the static permittivity with the cell held is 11.3, and the stiffness against stretching is 241 GPa. A shear thickness vibration's k² is up to 2.2%, with the normal along (x, y, z) = (−0.93, 0.00, 0.36). Its motion is along (x, y, z) = (0.00, 1.00, 0.00), with an e of 0.35 C/m² in size and a stiffness at zero field of 55.4 GPa. The static permittivity along that normal is 10.7.", "In a film that its substrate holds in the plane, the transverse coefficient e₃₁,f, which is the charge on its faces for a stretch in the plane, is up to 0.54 C/m² in size, with the film's normal along the lattice's [1 −1 0]. With that normal, e₃₁,f is +0.54 C/m² for a stretch along (x, y, z) = (0.48, 0.84, −0.25), against +0.06 for one across that. Of the +0.54, −0.36 comes from the electrons with the atoms held, and +0.90 from the atoms' shifts. The harvesting figure e₃₁,f²/ε is up to 2.9 GPa, with the normal along the lattice's [1 −1 0], where the film's relative permittivity is 11.3.", "In size, the largest longitudinal d is 3.1 pC/N, along the lattice's [1 −1 0]. The largest voltage coefficient g of a plate with electrodes on its faces, which is d over the free crystal's permittivity, both along its normal, is 30.5 mV m/N, along the lattice's [1 −1 0]. The largest shear coefficient of any cut is 7.0 pC/N in size, with the field along (x, y, z) = (−0.95, 0.00, 0.30), and the shear in a plane that contains the field. The crystal isn't polar, so an equal pressure on all sides gives no polarisation."]}, "run_times": {"this_property": ["r²SCAN+U DFPT Γ-point phonons, permittivity and Born charges with their ground state (9 atoms, 150 k-points, further k-points of its own for the field's response): 28 s on 16 vCPUs (AMD EPYC).", "r²SCAN+U single point with Berry-phase polarisation, 5 runs (9 atoms, 294 k-points): 12 to 23 s each on 4 vCPUs, summing to 1.7 min.", "Together these used 14 vCPU-minutes."]}}